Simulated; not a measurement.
{"formula": "Ni2Mo3O8", "space_group": "P6_3mc", "property": "relaxed structure and ground state", "method": {"name": "revPBE", "program": "dft", "in_general": "The crystal is relaxed with density functional theory in a plane-wave PAW code, using revPBE, a GGA functional, with spin. DFT starts from a learned potential's guess (PET-MAD or PET-OMat) where that lies near the starting structure, and from the starting structure too where the guess goes far. A few collinear magnetic orders are tried wherever a moment survives, and the relaxation keeps the starting symmetry unless such an order lowers it. All this is at 0 K, for perfectly ordered crystals, without zero-point energy, spin–orbit coupling, a Hubbard U or long-range dispersion forces."}, "values": {"volume_Å3_per_atom": 11.29, "density_g_per_cm3": 6.03, "formation_energy_eV_per_atom": -1.393, "band_gap_eV": 0.45, "least_direct_gap_eV": 0.53, "magnetic_order": "antiferromagnetic", "net_spin_moment_μB_per_formula_unit": 0.0, "largest_atomic_spin_moment_μB": 1.5}, "structure": {"cell": {"a": 5.801, "c": 10.076}, "sites": [["Ni", "2b", "1/3", "2/3", 0], ["Ni", "2b", "1/3", "2/3", 0.4382], ["Mo", "6c", 0.1457, 0.8543, 0.7012], ["O", "2a", 0, 0, 0.0617], ["O", "2b", "1/3", "2/3", 0.8037], ["O", "6c", 0.1691, 0.8309, 0.3158], ["O", "6c", 0.4889, 0.5111, 0.5838]], "relaxed_in": "revPBE", "starting_structure": "a calculated one from the Materials Cloud three-dimensional crystals database, as copied in the data set Massive Atomic Diversity", "before_relaxation": {"space_group": "P6_3mc", "cell": {"a": 5.716, "c": 9.748}, "sites": [["Ni", "2b", "1/3", "2/3", 0], ["Ni", "2b", "1/3", "2/3", 0.4347], ["Mo", "6c", 0.1466, 0.8534, 0.6994], ["O", "2a", 0, 0, 0.0565], ["O", "2b", "1/3", "2/3", 0.8033], ["O", "6c", 0.1706, 0.8294, 0.3167], ["O", "6c", 0.4892, 0.5108, 0.58]]}}, "notes_on_the_results": {"notes": ["Relaxed Ni₂Mo₃O₈: space group P6_3mc, 26 atoms in the primitive cell, 11.29 Å³ per atom, 6.03 g/cm³", "Neighbours: Ni1 has 4 O at 1.98 Å [NiO₄ tetrahedron, angles 103 to 115°]. Ni2 has 6 O (3 at 2.06 and 3 at 2.14 Å) [NiO₆ octahedron, angles 78 to 97°]. Mo has 6 O at 1.97 to 2.15 Å and 2 Mo at 2.54 Å [MoO₆ octahedron, angles 79 to 100°]. O1 has 3 Mo at 2.03 Å. O2 has 1 Ni at 1.98 Å and 3 Mo at 2.15 Å. O3 has 2 Mo at 1.97 Å and 1 Ni at 2.06 Å. O4 has 2 Ni at 1.98 and 2.14 Å and 2 Mo at 2.11 Å. The shortest Ni–Mo distance is 3.25 Å and Ni–Ni 3.41 Å.", "DFT ends in this structure from the starting structure. From a learned potential's guess it ends with 20 of the 26 atoms over 0.15 Å from their places here, by up to 0.47 Å for O, in a cell that is strained by up to 3%. That is 1011 meV higher for all 26 atoms together.", "Formation energy: −1.393 eV per atom, from ferromagnetic fcc Ni (space group Fm-3m), bcc Mo (space group Im-3m) and O₂ molecules.", "Magnetism: antiferromagnetic, with no net moment. Spins are opposed in 1/3 of the Ni1–Ni2 pairs at 3.41 Å and in none at 4.42 Å. The spins form (100) layers 1.7 to 3.3 Å apart, two up and two down. The moments within atomic spheres, whose radii are about 0.4 of each atom's shortest bond and so grow with it, are Ni1 ±1.47; Ni2 ±1.50; O2 ±0.04; O3 ±0.05; O4 ±0.13 and 0.00 μB.", "This is the lowest state found from 14 collinear starts. On the structure relaxed from parallel spins, rougher runs with fewer k-points give the states these energies in meV per Ni, by the share of Ni1–Ni2 pairs that are opposed: parallel, 0; this order (1/3 at 3.40 Å and none at 4.43 Å), +1.4; 1/3 at 3.40 Å and all at 4.43 Å, +2.7; none at 3.40 Å and half at 4.43 Å, +3.6; all at 3.40 Å and all at 4.43 Å, +9.0. With each relaxed and with the full k-points, this state lies 2.1 meV per Ni below parallel spins. The list leaves out further states, from +3.8 up.", "This order shifts atoms by up to 0.08 Å, which is averaged out in the structure above. Before that averaging, Ni2 has 6 O at 2.02 to 2.16 Å.", "Band gap (revPBE): 0.45 eV, indirect. The least direct gap is 0.53 eV. That is in the zone of the magnetic cell, which is twice as large as the crystal's primitive cell and folds its bands."]}, "run_times": {"this_calculation": ["The learned potential PET-OMat, first guess at the structure, which DFT may not use (26 atoms): 15 s on 4 vCPUs (AMD EPYC).", "revPBE single point, 3 runs (26 atoms, spin-polarised): from 38 s (75 k-points, light settings) to 2.9 min (48 k-points) on 4 vCPUs (AMD EPYC), summing to 4.2 min.", "revPBE relaxation, 12 runs (spin-polarised): from 11 s (26 atoms, 48 k-points, 7 steps) to 3.3 min (52 atoms, 45 k-points, 9 steps) on 16 vCPUs, summing to 15 min.", "revPBE single point, 26 runs (26 atoms): from 9 s (75 k-points, light settings) to 54 s (192 k-points, spin-polarised) on 4 vCPUs (AMD EPYC), summing to 9.9 min.", "revPBE single point, 20 runs (spin-polarised): from 23 s (52 atoms, 50 k-points, light settings) to 2.8 min (52 atoms, 96 k-points) on 16 vCPUs, summing to 20 min.", "revPBE single point with band energies, 2 runs (52 atoms, 96 k-points, spin-polarised): 97 s (bands at 18 k-points) and 3.2 min (bands at 49 k-points) on 16 vCPUs.", "Together these used 12 vCPU-hours."]}}